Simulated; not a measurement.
{"formula": "YZnIn", "space_group": "P-6m2", "property": "plasma frequency and Fermi velocity", "method": {"name": "r²SCAN", "program": "The DFT code and BoltzTraP2 26.3.1", "known_error": "In our tests on 28 metals, its plasma frequencies missed the measured ones by 13% in the median and were mostly too high, most of all in the magnets Fe and FeSn, at 1.7 and 2.6 times the measured."}, "notes": ["BoltzTraP2 interpolated the bands from 240 irreducible k-points. The sums over the Fermi surface are at 300 K, without spin–orbit coupling. The plasma frequency is Drude's, unscreened. All electrons are taken to have one mean free path λ, which isn't calculated. Correlations that make electrons heavier are left out.", "These are the figures of the magnetic order that is given, and can change much with that order."], "caution": "The crystal's structure or ground state is in some doubt; see the notes after the results.", "values": {"plasma_frequency_eV": 4.9, "rms_fermi_velocity_1e5_m_per_s": 6.21, "resistivity_times_mean_free_path_1e-16_ohm_m2": 13.4, "lowest_plasma_frequency_eV": 4.6, "highest_plasma_frequency_eV": 5.45, "resistivity_times_mean_free_path_along_best_axis_1e-16_ohm_m2": 10.2, "resistivity_times_mean_free_path_along_worst_axis_1e-16_ohm_m2": 15.9, "spin_polarisation_of_current_percent": -8}, "structure": {"cell": {"a": 4.629, "c": 3.65}, "sites": [["Y", "1a", 0, 0, 0], ["Zn", "1d", "1/3", "2/3", 0.5], ["In", "1f", "2/3", "1/3", 0.5]], "relaxed_in": "r²SCAN", "starting_structure": "a calculated one from the Alexandria database"}, "ground_state": {"method": "r²SCAN", "program": "dft", "energy_above_hull_meV_per_atom": 56, "magnetic_order": "ferromagnetic", "kind_of_order_is_decided_in_this_method": false}, "notes_on_the_results": {"notes": ["The plasma frequency is 4.60 eV in the ab plane and 5.45 along c, with a root mean square of 4.90.", "The resistivity times λ is 15.9 × 10⁻¹⁶ Ω m² in the ab plane and 10.2 along c, with a harmonic mean of 13.4.", "The mean plasma frequency is 3.33 eV for the majority spin and 3.60 eV for the minority spin, which add in squares. In these sums the two spins have 0.25 and 0.29 states per eV and atom, with root-mean-square velocities of 6.22 and 6.21 × 10⁵ m/s. With one relaxation time, the current's spin polarisation is 8%, in favour of the minority spin.", "The remaining notes are on the crystal's structure and ground state.", "The crystal lies 56 meV per atom above another structure of this formula, one built by analogy with a form of ErZnGa, in space group P6_3mc.", "The magnetic order is undecided, since the lowest states are too close to rank with confidence. DFT often gives a metal weak moments that the real one lacks, so this one's may not be real."]}, "run_times": {"this_property": ["r²SCAN single point with band energies, 2 runs (3 atoms, 4,050 k-points, spin-polarised): 43 s (bands at 240 k-points) and 58 s (bands at 98 k-points) on 4 vCPUs.", "r²SCAN single point with band energies (3 atoms, 4,050 k-points, bands at 320 k-points, spin-polarised): 16 s on 16 vCPUs (Intel Xeon).", "BoltzTraP2, band interpolation and Boltzmann transport, 2 runs (3 atoms, 6 bands): 11 s (240 irreducible k-points) and 12 s (98 irreducible k-points) on 4 vCPUs (Intel Xeon).", "Together these used 13 vCPU-minutes."]}}